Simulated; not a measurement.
{"formula": "KSrYCl6", "space_group": "P-31c", "property": "relaxed structure and formation energy", "method": {"name": "r²SCAN+rVV10", "program": "dft"}, "notes": ["A learned potential took the relaxation's first steps, and DFT finished it. No distortion of lower symmetry was looked for, except any that an order of spins or orbitals brings, so the crystal may be unstable against one.", "The hull is built from a list of measured and predicted phases of these elements, in the same method. Most of those were relaxed by a learned potential and then loosely by DFT, which in a few left the potential's cell as it was.", "In our tests the cohesive energies of 22 transition metals missed by 0.4 eV per atom on average, and a compound carries its elements' errors in proportion.", "Our list of phases has no other structure of this formula, so none was compared.", "The gap of a halide in r²SCAN+rVV10 is typically 25 to 35% too narrow, by our tests."], "structure": {"cell": {"a": 7.269, "c": 12.494}, "sites": [["K", "2b", 0, 0, 0], ["Sr", "2c", "1/3", "2/3", 0.25], ["Y", "2d", "2/3", "1/3", 0.25], ["Cl", "12i", 0.0253, 0.3761, 0.6303]], "relaxed_in": "r²SCAN+rVV10", "before_relaxation": {"source": "a calculated one from the Alexandria database", "space_group": "P-31c", "cell": {"a": 7.355, "c": 13.256}, "sites": [["K", "2b", 0, 0, 0], ["Sr", "2c", "1/3", "2/3", 0.25], ["Y", "2d", "2/3", "1/3", 0.25], ["Cl", "12i", 0.0257, 0.3777, 0.6363]]}}, "values": {"formation_energy_eV_per_atom": -2.674, "energy_above_hull_meV_per_atom": 48, "cohesive_energy_eV_per_atom": 4.35, "band_gap_eV": 5.74, "gap_is_direct": false, "least_direct_gap_eV": 5.8, "density_g_per_cm3": 2.49, "volume_Å3_per_atom": 31.76, "magnetic_order": "none", "dimensions_of_bonding": 3, "is_polar": false, "nearest_neighbours_Å": {"Y–Cl": 2.64, "Sr–Cl": 2.88, "K–Cl": 3.11}, "neighbours": {"K": "6 Cl at 3.11 Å [KCl₆ octahedron, angles 85 to 95°]", "Sr": "6 Cl at 2.88 Å [SrCl₆ octahedron, angles 77 to 96°]", "Y": "6 Cl at 2.64 Å [YCl₆ octahedron, angles 86 to 92°]", "Cl": "1 Y at 2.64 Å, 1 Sr at 2.88 Å and 1 K at 3.11 Å"}, "lowest_mixture_of_other_formulas": [{"formula": "KY2Cl7", "space_group": "P2_1/c", "share_of_atoms": 0.37, "formation_energy_eV_per_atom": -2.654, "structure_is_from": "the Materials Project"}, {"formula": "SrCl2", "space_group": "Pnma", "share_of_atoms": 0.333, "formation_energy_eV_per_atom": -2.932, "structure_is_by_analogy": true}, {"formula": "K2YCl5", "space_group": "Pnma", "share_of_atoms": 0.296, "formation_energy_eV_per_atom": -2.572, "structure_is_from": "the Materials Project"}], "energy_above_that_mixture_meV_per_atom": 48}, "notes_on_the_results": {"notes": ["Through its 6 Cl, Sr shares edges with 3 Y. Through its 6 Cl, Y shares edges with 3 Sr. That count leaves out K.", "The formation energy is relative to bcc K, fcc Sr (ferromagnetic in r²SCAN+rVV10, unlike the real metal; the moments lower that metal by about 8 meV per Sr atom), hcp Y (ferromagnetic in r²SCAN+rVV10, unlike the real metal; the moments lower that metal by about 40 meV per Y atom) and Cl₂ molecules.", "The SrCl₂ in the mixture lies 9 meV per atom below a measured form, which is in space group Fm-3m (COD 1541509).", "No moments survive from a start with parallel spins.", "The band gap is indirect, from Γ to M. The least direct gap lies at M."], "on_the_method": {"known_error": "On compounds with a large volume per atom in our tests, it missed measured formation enthalpies by 0.06 eV per atom and volumes by 1.7% on average. Its competing phases and elements may have used any of our builds. Put on one zero, their energies agreed within 0.13 meV per atom in nine of ten, but about one magnetic run in fifty ended in another state."}}, "run_times": {"relaxation_and_ground_state": ["The learned potential PET-MAD, first guess at the structure, which DFT may not use (18 atoms): 23 s on 4 vCPUs (AMD EPYC).", "r²SCAN+rVV10 single point, 2 runs (18 atoms): 8 s (32 k-points, spin-polarised) and 9 s (75 k-points) on 16 vCPUs (AMD EPYC).", "r²SCAN+rVV10 relaxation (18 atoms, 32 k-points, 6 steps): 7 s on 16 vCPUs (AMD EPYC).", "r²SCAN+rVV10 single point with band energies, 2 runs (18 atoms, 32 k-points): 9 s (bands at 9 k-points) and 12 s (bands at 25 k-points) on 16 vCPUs (AMD EPYC).", "Together these used 14 vCPU-minutes."]}}